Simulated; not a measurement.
{"formula": "Cs2YScSe4", "space_group": "P-3m1", "property": "Bader charges", "method": {"name": "r²SCAN+rVV10, with Bader's analysis of the density", "program": "our DFT code", "known_error": "In our tests on over 100 crystals, our DFT code's and VASP's mean charges of an element differed by 0.01 e in the median, and by about 0.3 e at most, in perchlorates, where our DFT code's match a calculation with all the electrons."}, "notes": ["Sites are numbered by element in the order of the structure's list, and are given only where an element's atoms differ by 0.05 e or more.", "A Bader charge is not an oxidation state: in a salt it's usually smaller, and in an alloy it also counts how the atoms share the space.", "Our own script averages the atoms' charges, and gives any maximum of the density on a bond between two like atoms of a non-metal or metalloid to those atoms.", "The remaining notes are on the crystal's structure and ground state.", "The gap in r²SCAN+rVV10 is typically 20 to 30% too narrow, by our tests."], "structure": {"cell": {"a": 4.116, "c": 16.515}, "sites": [["Cs", "2d", "1/3", "2/3", 0.2547], ["Y", "1a", 0, 0, 0], ["Sc", "1b", 0, 0, 0.5], ["Se", "2d", "1/3", "2/3", 0.5865], ["Se", "2d", "1/3", "2/3", 0.9034]], "relaxed_in": "r²SCAN+rVV10", "starting_structure": "a calculated one from the Open Quantum Materials Database"}, "values": {"mean_charges_e": {"Cs": 0.76, "Y": 1.96, "Sc": 1.84, "Se": -1.33}, "charges_of_unlike_sites_e": {"Se1": -1.3, "Se2": -1.37}, "mean_basin_volumes_Å3": {"Cs": 35.6, "Y": 15.1, "Sc": 11.4, "Se": 36.2}}, "ground_state": {"method": "r²SCAN+rVV10", "program": "our DFT code", "energy_above_hull_meV_per_atom": 8, "magnetic_order": "none"}, "run_times": {"this_property": ["Our DFT code, r²SCAN+rVV10 single point with Bader charges (8 atoms, 225 k-points): 26 s on 4 vCPUs (Intel Xeon)."]}}